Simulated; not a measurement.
{"formula": "SrMgSi", "space_group": "Pnma", "property": "Seebeck coefficient against doping and temperature", "of": {"carriers": "electrons"}, "method": {"name": "Boltzmann equation at a constant relaxation time, on r²SCAN's bands with spin–orbit coupling", "program": "The DFT code and BoltzTraP2 26.3.1", "known_error": "In our tests on 18 doped crystals with gaps under 1 eV in r²SCAN, it missed 76 measured coefficients by 24 μV/K in the median, and nine in ten by under 100. Our checks add no k-points between the lines that a note describes, so a value can occasionally be off by several times what they show, above all where many bands cross near an edge, as in a supercell."}, "notes": ["The undoped values hang on the gap, and the coefficient above all on the assumption that electrons and holes have the same relaxation time.", "Each mass is that of one parabolic band with as many electrons and the same conductivity or Seebeck coefficient. Those are of the electrons alone, and count the undoped crystal's own among them.", "The values without an axis are for grains of all orientations side by side.", "While one sign of carrier conducts, the coefficient depends on how the relaxation time changes with energy, and not on its length. The second set of values has scattering in proportion to the density of states, which in doped crystals missed measurements by more, nearly always falling short, and sometimes had the wrong sign.", "Doping only moves the Fermi level in the static crystal's bands, which is crude at 10²¹ per cm³. Phonon drag and polarons are left out, and whether the crystal can be so doped or so heated isn't calculated.", "The remaining notes are on the crystal's structure and ground state.", "A real form can lie above another if it is made at high pressure or temperature. DFT can also misrank two forms, as r²SCAN puts rutile above anatase, and hcp Co above bcc."], "caution": "Some of these results are doubtful; see the notes after them.", "structure": {"cell": {"a": 7.82, "b": 4.597, "c": 8.476}, "sites": [["Sr", "4c", 0.0139, 0.25, 0.1843], ["Mg", "4c", 0.1427, 0.25, 0.5646], ["Si", "4c", 0.2824, 0.25, 0.8923]], "relaxed_in": "r²SCAN", "starting_structure": "a calculated one from the Materials Project"}, "values": {"net_doping_per_cm3": [1e+18, 1e+19, 1e+20, 1e+21], "seebeck_coefficient_microvolt_per_K": {"300 K": [-402, -223, -83, -53], "600 K": [-114, -261, -180, -97], "900 K": [-58, -112, -233, -131]}, "seebeck_coefficient_with_scattering_by_density_of_states_microvolt_per_K": {"300 K": [-380, -195, -12, -9], "600 K": [-174, -216, -69, 5], "900 K": [-94, -116, -113, -12]}, "seebeck_coefficient_by_axis_microvolt_per_K": {"a": {"300 K": [-372, -230, -95, -75], "600 K": [70, -195, -216, -124], "900 K": [36, -25, -254, -154]}, "b": {"300 K": [-409, -221, -77, -46], "600 K": [-232, -286, -166, -84], "900 K": [-153, -190, -226, -116]}, "c": {"300 K": [-389, -227, -106, -53], "600 K": [68, -204, -211, -112], "900 K": [80, 16, -241, -154]}}, "conductivity_over_relaxation_time_1e18_per_ohm_m_s": {"300 K": [0.09, 0.89, 8.7, 43], "600 K": [0.56, 0.97, 6.9, 41], "900 K": [2.2, 2.4, 5.9, 39]}, "conductivity_over_relaxation_time_by_axis_1e18_per_ohm_m_s": {"a": {"300 K": [0.03, 0.29, 3.1, 24], "600 K": [0.33, 0.41, 2.8, 24], "900 K": [1.4, 1.4, 2.8, 23]}, "b": {"300 K": [0.21, 2.1, 20, 80], "600 K": [1.0, 2.1, 15, 75], "900 K": [3.7, 4.1, 12, 70]}, "c": {"300 K": [0.032, 0.32, 3.4, 24], "600 K": [0.33, 0.43, 3.1, 23], "900 K": [1.6, 1.5, 3.0, 23]}}, "undoped_seebeck_coefficient_microvolt_per_K": {"300 K": -97, "600 K": -77, "900 K": -52}, "undoped_seebeck_coefficient_with_scattering_by_density_of_states_microvolt_per_K": {"300 K": -190, "600 K": -156, "900 K": -91}, "undoped_seebeck_coefficient_by_axis_microvolt_per_K": {"a": {"300 K": 283, "600 K": 108, "900 K": 42}, "b": {"300 K": -341, "600 K": -209, "900 K": -148}, "c": {"300 K": 163, "600 K": 110, "900 K": 86}}, "undoped_conductivity_over_relaxation_time_1e18_per_ohm_m_s": {"300 K": 0.02, "600 K": 0.55, "900 K": 2.2}, "undoped_conductivity_over_relaxation_time_by_axis_1e18_per_ohm_m_s": {"a": {"300 K": 0.014, "600 K": 0.34, "900 K": 1.4}, "b": {"300 K": 0.034, "600 K": 0.96, "900 K": 3.7}, "c": {"300 K": 0.011, "600 K": 0.34, "900 K": 1.6}}, "undoped_carriers_of_each_sign_per_cm3": {"300 K": 1.3e+17, "600 K": 4.3e+18, "900 K": 2.2e+19}, "fermi_level_above_the_conduction_band_bottom_eV": {"300 K": [-0.06, 0.0, 0.13, 0.3], "600 K": [-0.1, -0.05, 0.09, 0.28], "900 K": [-0.11, -0.09, 0.02, 0.26]}, "conductivity_mass_in_electron_masses": {"300 K": [0.32, 0.32, 0.32, 0.66], "600 K": [0.36, 0.36, 0.41, 0.69], "900 K": [0.48, 0.48, 0.52, 0.73]}, "seebeck_mass_in_electron_masses": {"300 K": [0.55, 0.54, 0.63, 1.8], "600 K": [0.69, 0.7, 0.87, 1.7], "900 K": [1.0, 1.0, 1.1, 1.7]}, "highest_power_factor_over_relaxation_time_1e10_W_per_m_K2_s": {"300 K": 12, "600 K": 39, "900 K": 66}, "doping_at_that_power_factor_per_cm3": {"300 K": 7e+20, "600 K": 1e+21, "900 K": 1e+21}, "seebeck_coefficient_at_that_power_factor_microvolt_per_K": {"300 K": -62, "600 K": -99, "900 K": -131}, "with_a_coefficient_of_at_least_100_microvolt_per_K": {"highest_power_factor_over_relaxation_time_1e10_W_per_m_K2_s": {"300 K": 5.3, "600 K": 39}, "doping_at_that_power_factor_per_cm3": {"300 K": 6e+19, "600 K": 9e+20}, "seebeck_coefficient_at_that_power_factor_microvolt_per_K": {"300 K": -100, "600 K": -101}}, "gap_of_these_bands_eV": 0.24}, "ground_state": {"method": "r²SCAN", "program": "dft", "energy_above_hull_meV_per_atom": 12, "magnetic_order": "none"}, "notes_on_the_results": {"notes": ["The undoped crystal's own electrons and holes change the coefficient by 10 μV/K or more up to 10¹⁸ per cm³ at 300 K, up to 10¹⁹ at 600 K and up to 10²⁰ at 900 K, and the second set's often at heavier doping and lower temperature too. Those values hang on the gap, and on giving electrons and holes the same relaxation time. r²SCAN usually makes a gap too narrow. HSE06 gives these bands a gap of 0.35 eV.", "The bands have a gap of 0.24 eV, against a gap of 0.24 eV without spin–orbit coupling.", "Within 0.3 eV of their bottom, the conduction bands have minima at Γ (one valley), at the zone-boundary point k = (0, 0.5, 0.5) (one valley, shared by 2 bands, 0.17 eV higher) and at a point near k = (0, 0.42, 0) (2 valleys, 0.19 eV higher). Here k is in the reciprocal axes of the conventional cell. Valleys with a barrier of under 15 meV between them count as one. Where two bands cross, the interpolation can make the crossing look like a valley.", "The sums count the calculated bands' states within 1.2 eV of the band edges, with BoltzTraP2's limit on the Fermi function's argument (fd._FD_XMAX) set to 60. For the second set, our script finds the mean squared velocity at each energy in bins of 0.005 meV, on up to eight randomly shifted k-meshes.", "BoltzTraP2 interpolated the bands from 516 k-points that symmetry leaves distinct, and misses further points near the edges by about 2 meV. The crystal's lattice planes lie up to 8.5 Å apart, so each k-point near a band edge was put on a line of 16 across the zone, at right angles to those planes. As a check, the sums were repeated with lines of half as many, and with a Fourier series that is smoother from one line to the next, and on a coarser mesh of the interpolated bands, each time with other random shifts. That changes the given tables of Seebeck coefficients and conductivities by 5% or less, with a coefficient's size taken as at least 86 μV/K and at most 500.", "The highest power factor is sought among the dopings of 10¹⁷ to 10²¹ per cm³ that give the coefficient the carriers' own sign, and leave the Fermi level within 0.5 eV of the gap. At 900 K it is still rising at one of those limits. At 300 and 600 K its coefficient is under 100 μV/K in size, so the carriers' own conduction of heat would leave a poor thermoelectric.", "The remaining notes are on the crystal's structure and ground state.", "The crystal lies 12 meV per atom above another structure of this formula, one built by analogy with a form of BaMgSi, in space group P4/nmm.", "In r²SCAN, a gap as narrow as this crystal's is often half the real one, or less."]}, "run_times": {"this_property": ["r²SCAN+SOC single point with band energies, 6 runs (12 atoms, 60 k-points): from 14 s (bands at 7 k-points) to 50 s (bands at 160 k-points) on 16 vCPUs, summing to 3.1 min.", "BoltzTraP2, band interpolation and Boltzmann transport, 4 runs (12 atoms, 10 bands): from 22 s to 49 s (both of those: 516 irreducible k-points) on 4 vCPUs (AMD EPYC), summing to 2.0 min.", "BoltzTraP2, band interpolation and search for valleys (12 atoms, 10 bands, 202 irreducible k-points): 6 s on 4 vCPUs (AMD EPYC).", "Together these used 58 vCPU-minutes."]}}